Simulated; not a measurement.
{"formula": "RbAgGa2Cl8", "space_group": "P-3", "property": "orbital make-up of the electronic states", "method": {"name": "r²SCAN+rVV10, with Löwdin's projections of the states", "program": "our DFT code", "known_error": "In our tests on 61 crystals, our DFT code and VASP agreed within 0.05 eV on a centre and 1 point on a share nine times in ten, but another choice of orbitals often changes a share by 10 to 60% of itself, and typically moves a centre by 0.1 eV, or by 0.3 for an early metal's d and 0.7 for a metal's p."}, "notes": ["Our DFT code projects the states on free atoms' orbitals, made orthogonal by Löwdin's method, and our own script averages over energy, so counts and shares are approximate.", "A shell's centre is the mean energy of the middle 80% of its filled states, over all its element's atoms, and its marks are the means around their 10% and 90% points. Its count includes its share of the bonds, so a formally empty shell has one too.", "Energies are from the valence-band top, and states are counted down to −12 eV, or −17 for Rb 4p, Ga 4s, Ga 4p and Cl 3p. A shell may have gaps between its marks, so its centre is a mean and needn't be a level. Weight in a distant band can pull a mark far out, and the centre too.", "The shares of the highest filled and the lowest empty state are means over any states that are degenerate with them. Those within 0.3 eV can differ, since a flatter band nearby can outweigh that state.", "These states are calculated without spin–orbit coupling, which would split Rb 4p.", "The remaining notes are on the crystal's structure and ground state.", "r²SCAN+rVV10 puts Cu's and Ag's filled d levels too high, so such a compound's gap is typically 1 to 2 eV too narrow, and can close."], "caution": "Some of these results are doubtful; see the notes after them.", "structure": {"cell": {"a": 6.319, "c": 9.174}, "sites": [["Rb", "1a", 0, 0, 0], ["Ag", "1b", 0, 0, 0.5], ["Ga", "2d", "1/3", "2/3", 0.2473], ["Cl", "2d", "1/3", "2/3", 0.0093], ["Cl", "6g", -0.0002, 0.3407, 0.3192]], "relaxed_in": "r²SCAN+rVV10", "starting_structure": "a calculated one from the Alexandria database"}, "values": {"filled_shells": {"Rb 4p": {"electrons_per_atom": 6.0, "centre_eV": -9.55, "lower_mark_eV": -9.6, "upper_mark_eV": -9.5}, "Ag 4d": {"electrons_per_atom": 9.9, "centre_eV": -1.4, "lower_mark_eV": -3.1, "upper_mark_eV": -0.1}, "Ga 4s": {"electrons_per_atom": 0.9, "centre_eV": -8.59, "lower_mark_eV": -15.4, "upper_mark_eV": -5.8}, "Ga 4p": {"electrons_per_atom": 1.5, "centre_eV": null, "lower_mark_eV": null, "upper_mark_eV": -2.7}, "Cl 3p": {"electrons_per_atom": 5.4, "centre_eV": -2.42, "lower_mark_eV": -4.5, "upper_mark_eV": -1.2}}, "shares_within_0.3_eV_of_the_valence_band_top_percent": {"Ag 4d": 54, "Cl 3p": 43, "Ga 4p": 1, "the rest": 2}, "shares_within_0.3_eV_of_the_conduction_band_bottom_percent": {"Ga 4s": 29, "Cl 3p": 21, "Ga 4p": 1, "the rest": 49}, "shares_of_the_highest_filled_state_percent": {"Ag 4d": 50, "Cl 3p": 48, "the rest": 1}, "shares_of_the_lowest_empty_state_percent": {"Ga 4s": 28, "Cl 3p": 18, "the rest": 54}}, "ground_state": {"method": "r²SCAN+rVV10", "program": "our DFT code", "energy_above_hull_meV_per_atom": 0, "magnetic_order": "none"}, "notes_on_the_results": {"notes": ["Part of Ga 4p lies far down, among the s bands, which pull its lower mark down to −15.5 eV, and can pull its centre too, which comes out at −7.80 eV, so neither is given as a value.", "The highest energy at which Rb 4p holds most of the states is −9.51 eV, and the next band begins 3.30 eV above that.", "The rest of the states lies in shells that aren't named, such as most elements' outer s, or in no orbital, as between the atoms. At the conduction-band bottom it is so large that the named shells are a poor description. Most metals' empty p shells aren't projected on, so their neighbours' counts and shares take in part of that weight."]}, "run_times": {"this_property": ["Our DFT code, r²SCAN+rVV10 single point with density of states (12 atoms, 75 k-points, 600-point k-mesh for the density of states): 22 s on 16 vCPUs (Intel Xeon)."]}}